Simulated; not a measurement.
{"formula": "Sc2CO", "space_group": "R-3m", "property": "shifts of the vibrations at Γ with pressure", "method": {"name": "harmonic modes at Γ, from force constants by perturbation theory in r²SCAN, in cells with 2% less and more volume, with the shape and atoms relaxed", "program": "The DFT code, with our own scripts for the modes and their slopes", "known_error": "In our only test on a metal, Sb, the slope was nearly twice the measured one, while in 14 insulators without moments, half of 62 measured slopes, all under 10 cm⁻¹ per GPa, were met within 0.4."}, "notes": ["A Grüneisen parameter is −d ln ν/d ln V, and a slope is that times the frequency over the bulk modulus, both at zero pressure and 0 K.", "In our tests on 20 non-magnetic metals in r²SCAN, 1.5 times the k-points along each axis changed the highest line's Grüneisen parameter by 3% or less in 18, and by 10 and 14% in the other two.", "In our tests, two codes' Grüneisen parameters differed by up to 0.15 for lines above 170 cm⁻¹, and mostly by up to 0.4 for those from 90 to 150, and none under 90 was compared.", "The k-points can move a metal's low modes far: in our tests a denser mesh raised one by half in one metal, and made a large imaginary one real in another."], "caution": "Some of these results are doubtful; see the notes after them.", "values": {"highest_mode_slope_cm-1_per_GPa": 3.6, "highest_mode_gruneisen_parameter": 0.95, "least_gruneisen_parameter_of_modes_from_50_cm-1": 0.81, "modes": [{"frequency_cm-1": 212, "symmetry": "Eg", "allowed_in": "Raman", "gruneisen_parameter": 1.96, "slope_cm-1_per_GPa": 2.4, "kinetic_energy_and_motion": "Sc 100%"}, {"frequency_cm-1": 221, "symmetry": "Eu", "allowed_in": "infrared", "gruneisen_parameter": 4.59, "slope_cm-1_per_GPa": 5.9, "kinetic_energy_and_motion": "O 71%, Sc 21%; stretches Sc–O"}, {"frequency_cm-1": 306, "symmetry": "A2u", "allowed_in": "infrared", "gruneisen_parameter": 3.04, "slope_cm-1_per_GPa": 5.4, "kinetic_energy_and_motion": "O 71%, Sc 21%; stretches Sc–O"}, {"frequency_cm-1": 428, "symmetry": "A1g", "allowed_in": "Raman", "gruneisen_parameter": 0.81, "slope_cm-1_per_GPa": 2.0, "kinetic_energy_and_motion": "Sc 100%"}, {"frequency_cm-1": 435, "symmetry": "Eu", "allowed_in": "infrared", "gruneisen_parameter": 1.28, "slope_cm-1_per_GPa": 3.2, "kinetic_energy_and_motion": "C 82%, O 16%; stretches Sc–C"}, {"frequency_cm-1": 658, "symmetry": "A2u", "allowed_in": "infrared", "gruneisen_parameter": 0.95, "slope_cm-1_per_GPa": 3.6, "kinetic_energy_and_motion": "C 81%, O 16%; stretches Sc–C"}], "bulk_modulus_GPa": 173, "percent_change_of_axes_for_1_percent_of_volume": {"a": 0.33, "c": 0.35}}, "structure": {"cell": {"a": 3.235, "c": 15.846}, "sites": [["Sc", "6c", 0, 0, 0.2536], ["C", "3a", 0, 0, 0], ["O", "3b", 0, 0, 0.5]], "relaxed_in": "r²SCAN", "starting_structure": "a calculated one from the Materials Project"}, "ground_state": {"method": "r²SCAN", "program": "dft", "energy_above_hull_meV_per_atom": 20, "magnetic_order": "none"}, "notes_on_the_results": {"notes": ["If it's really a metal, free electrons largely hide the infrared lines.", "A separate calculation of its harmonic spectrum, by frozen waves, found no imaginary mode at its own wavevectors.", "The remaining notes are on the crystal's structure and ground state.", "The crystal lies 20 meV per atom above another structure of this formula, one from our own calculations in space group I4_1/amd.", "The ground state's bands, in r²SCAN, touch or overlap only slightly, and that functional can close a real gap."]}, "run_times": {"this_property": ["r²SCAN relaxation in a fixed cell, 5 runs (4 atoms, 5,324 k-points): from 5 s (1 step) to 17 s (3 steps) on 16 vCPUs, summing to 52 s.", "r²SCAN DFPT Γ-point phonons with their ground state, 3 runs (4 atoms, 4,000 k-points): 6.0 to 11 min each on 16 vCPUs (Intel Xeon), summing to 24 min.", "Together these used 6.5 vCPU-hours."]}}